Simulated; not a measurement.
{"formula": "NaSr4Sb3O12", "space_group": "P2_1/c", "property": "infrared spectrum", "method": {"name": "r²SCAN, from the harmonic vibrations at Γ and the Born charges", "program": "dft", "known_error": "In our tests of r²SCAN on 200 measured infrared and Raman lines of 41 crystals, half of the frequencies were within 1.6% and nine in ten within 7%, soft ones worst, but no intensity was compared with a measurement."}, "notes": ["By symmetry, the optical modes are 24Ag + 24Bg, seen in Raman spectra alone; and 35Au + 34Bu, seen in infrared spectra alone.", "Only a few kinds of bond are examined in naming a mode's motion, so it may also stretch others.", "The lines are at their harmonic, transverse frequencies. Stability away from Γ wasn't calculated. Intensities are areas, averaged over directions and for a mole of the formula as it's written. A relative one has the largest as 100, and is null where symmetry forbids the line. Brackets give the direction of the field that is absorbed. Only the main shares of the kinetic energy are given.", "The values leave out spin–orbit coupling.", "The remaining notes are on the crystal's structure and ground state.", "The gap in r²SCAN is typically 20 to 30% too narrow, by our tests."], "caution": "Some of these results are doubtful; see the notes after them.", "values": {"infrared_active_lines": 69, "strongest_line_cm-1": 241, "its_intensity_km_per_mol": 803, "total_intensity_km_per_mol": 13571, "highest_polar_longitudinal_frequency_cm-1": 791, "lines": [{"frequency_cm-1": 50, "symmetry": "Au (∥ b)", "relative_intensity": 0, "raman_active": false, "kinetic_energy": "Sr 79%"}, {"frequency_cm-1": 77, "symmetry": "Au (∥ b)", "relative_intensity": 4, "raman_active": false, "kinetic_energy": "Sr 66%, O 17%, Sb 16%"}, {"frequency_cm-1": 78, "symmetry": "Bg", "relative_intensity": null, "raman_active": true, "kinetic_energy": "Sr 83%, O 17%"}, {"frequency_cm-1": 87, "symmetry": "Ag", "relative_intensity": null, "raman_active": true, "kinetic_energy": "Sr 89%"}, {"frequency_cm-1": 90, "symmetry": "Bg", "relative_intensity": null, "raman_active": true, "kinetic_energy": "Sr 53%, O 47%"}, {"frequency_cm-1": 91, "symmetry": "Ag", "relative_intensity": null, "raman_active": true, "kinetic_energy": "Sr 95%"}, {"frequency_cm-1": 93, "symmetry": "Bu (⊥ b)", "relative_intensity": 5, "raman_active": false, "kinetic_energy": "Sr 59%, Sb 23%, O 17%"}, {"frequency_cm-1": 96, "symmetry": "Au (∥ b)", "relative_intensity": 0, "raman_active": false, "kinetic_energy": "Sr 71%, Sb 16%"}, {"frequency_cm-1": 102, "symmetry": "Bu (⊥ b)", "relative_intensity": 6, "raman_active": false, "kinetic_energy": "Sr 76%"}, {"frequency_cm-1": 108, "symmetry": "Bu (⊥ b)", "relative_intensity": 6, "raman_active": false, "kinetic_energy": "Sr 76%, Sb 19%"}, {"frequency_cm-1": 111, "symmetry": "Ag", "relative_intensity": null, "raman_active": true, "kinetic_energy": "Sr 89%"}, {"frequency_cm-1": 111, "symmetry": "Au (∥ b)", "relative_intensity": 8, "raman_active": false, "kinetic_energy": "Sr 68%, Sb 20%"}, {"frequency_cm-1": 112, "symmetry": "Bg", "relative_intensity": null, "raman_active": true, "kinetic_energy": "Sr 81%, O 19%"}, {"frequency_cm-1": 113, "symmetry": "Bu (⊥ b)", "relative_intensity": 8, "raman_active": false, "kinetic_energy": "Sr 74%, Sb 20%"}, {"frequency_cm-1": 118, "symmetry": "Au (∥ b)", "relative_intensity": 1, "raman_active": false, "kinetic_energy": "Sr 73%, Sb 22%"}, {"frequency_cm-1": 121, "symmetry": "Ag", "relative_intensity": null, "raman_active": true, "kinetic_energy": "O 56%, Sr 44%"}, {"frequency_cm-1": 123, "symmetry": "Ag", "relative_intensity": null, "raman_active": true, "kinetic_energy": "Sr 96%"}, {"frequency_cm-1": 124, "symmetry": "Bu (⊥ b)", "relative_intensity": 5, "raman_active": false, "kinetic_energy": "Sb 63%, Sr 25%"}, {"frequency_cm-1": 126, "symmetry": "Au (∥ b)", "relative_intensity": 0, "raman_active": false, "kinetic_energy": "Sb 68%, O 18%"}, {"frequency_cm-1": 130, "symmetry": "Au (∥ b)", "relative_intensity": 2, "raman_active": false, "kinetic_energy": "Sb 55%, Sr 37%"}, {"frequency_cm-1": 131, "symmetry": "Bg", "relative_intensity": null, "raman_active": true, "kinetic_energy": "O 64%, Sr 36%"}, {"frequency_cm-1": 136, "symmetry": "Ag", "relative_intensity": null, "raman_active": true, "kinetic_energy": "O 75%, Sr 25%"}, {"frequency_cm-1": 138, "symmetry": "Bg", "relative_intensity": null, "raman_active": true, "kinetic_energy": "Sr 81%, O 19%"}, {"frequency_cm-1": 140, "symmetry": "Bu (⊥ b)", "relative_intensity": 0, "raman_active": false, "kinetic_energy": "Sb 61%, O 23%"}, {"frequency_cm-1": 141, "symmetry": "Au (∥ b)", "relative_intensity": 15, "raman_active": false, "kinetic_energy": "Sb 46%, Sr 34%, O 17%"}, {"frequency_cm-1": 142, "symmetry": "Bg", "relative_intensity": null, "raman_active": true, "kinetic_energy": "O 51%, Sr 49%"}, {"frequency_cm-1": 149, "symmetry": "Au (∥ b)", "relative_intensity": 8, "raman_active": false, "kinetic_energy": "Sb 53%, O 24%, Sr 16%"}, {"frequency_cm-1": 150, "symmetry": "Ag", "relative_intensity": null, "raman_active": true, "kinetic_energy": "Sr 75%, O 25%"}, {"frequency_cm-1": 150, "symmetry": "Bu (⊥ b)", "relative_intensity": 22, "raman_active": false, "kinetic_energy": "Sb 45%, Sr 42%"}, {"frequency_cm-1": 153, "symmetry": "Au (∥ b)", "relative_intensity": 9, "raman_active": false, "kinetic_energy": "Sb 51%, Sr 28%, O 17%"}, {"frequency_cm-1": 154, "symmetry": "Bu (⊥ b)", "relative_intensity": 5, "raman_active": false, "kinetic_energy": "Sb 59%, Sr 32%"}, {"frequency_cm-1": 161, "symmetry": "Bg", "relative_intensity": null, "raman_active": true, "kinetic_energy": "Sr 65%, O 35%"}, {"frequency_cm-1": 168, "symmetry": "Bu (⊥ b)", "relative_intensity": 44, "raman_active": false, "kinetic_energy": "Sb 46%, Sr 23%, O 21%"}, {"frequency_cm-1": 169, "symmetry": "Ag", "relative_intensity": null, "raman_active": true, "kinetic_energy": "Sr 66%, O 34%"}, {"frequency_cm-1": 169, "symmetry": "Au (∥ b)", "relative_intensity": 46, "raman_active": false, "kinetic_energy": "Sb 48%, Sr 20%, O 19%"}, {"frequency_cm-1": 174, "symmetry": "Bu (⊥ b)", "relative_intensity": 53, "raman_active": false, "kinetic_energy": "Sb 38%, Sr 31%, O 20%"}, {"frequency_cm-1": 184, "symmetry": "Bg", "relative_intensity": null, "raman_active": true, "kinetic_energy": "O 59%, Sr 41%"}, {"frequency_cm-1": 189, "symmetry": "Bg", "relative_intensity": null, "raman_active": true, "kinetic_energy": "Sr 53%, O 47%"}, {"frequency_cm-1": 198, "symmetry": "Ag", "relative_intensity": null, "raman_active": true, "kinetic_energy": "O 100%"}, {"frequency_cm-1": 210, "symmetry": "Au (∥ b)", "relative_intensity": 0, "raman_active": false, "kinetic_energy": "Sb 50%, O 41%"}, {"frequency_cm-1": 210, "symmetry": "Bu (⊥ b)", "relative_intensity": 59, "raman_active": false, "kinetic_energy": "O 51%, Sb 41%"}, {"frequency_cm-1": 212, "symmetry": "Au (∥ b)", "relative_intensity": 25, "raman_active": false, "kinetic_energy": "Sb 47%, O 45%"}, {"frequency_cm-1": 214, "symmetry": "Bu (⊥ b)", "relative_intensity": 39, "raman_active": false, "kinetic_energy": "O 56%, Sb 37%"}, {"frequency_cm-1": 220, "symmetry": "Bu (⊥ b)", "relative_intensity": 40, "raman_active": false, "kinetic_energy": "O 49%, Sb 35%"}, {"frequency_cm-1": 228, "symmetry": "Au (∥ b)", "relative_intensity": 68, "raman_active": false, "kinetic_energy": "O 70%, Sb 25%"}, {"frequency_cm-1": 228, "symmetry": "Ag", "relative_intensity": null, "raman_active": true, "kinetic_energy": "O 91%"}, {"frequency_cm-1": 229, "symmetry": "Au (∥ b)", "relative_intensity": 12, "raman_active": false, "kinetic_energy": "Sb 64%, O 29%"}, {"frequency_cm-1": 234, "symmetry": "Bu (⊥ b)", "relative_intensity": 49, "raman_active": false, "kinetic_energy": "O 43%, Sb 38%"}, {"frequency_cm-1": 237, "symmetry": "Ag", "relative_intensity": null, "raman_active": true, "kinetic_energy": "O 95%"}, {"frequency_cm-1": 240, "symmetry": "Bg", "relative_intensity": null, "raman_active": true, "kinetic_energy": "O 85%, Sr 15%"}, {"frequency_cm-1": 241, "symmetry": "Bu (⊥ b)", "relative_intensity": 100, "raman_active": false, "kinetic_energy": "O 53%, Na 22%, Sb 21%"}, {"frequency_cm-1": 241, "symmetry": "Au (∥ b)", "relative_intensity": 74, "raman_active": false, "kinetic_energy": "O 56%, Sb 20%, Na 19%"}, {"frequency_cm-1": 242, "symmetry": "Au (∥ b)", "relative_intensity": 4, "raman_active": false, "kinetic_energy": "O 65%, Sb 24%"}, {"frequency_cm-1": 250, "symmetry": "Bu (⊥ b)", "relative_intensity": 79, "raman_active": false, "kinetic_energy": "O 58%, Na 27%"}, {"frequency_cm-1": 253, "symmetry": "Bu (⊥ b)", "relative_intensity": 45, "raman_active": false, "kinetic_energy": "O 69%, Sb 17%"}, {"frequency_cm-1": 255, "symmetry": "Bg", "relative_intensity": null, "raman_active": true, "kinetic_energy": "O 81%, Sr 19%"}, {"frequency_cm-1": 258, "symmetry": "Au (∥ b)", "relative_intensity": 7, "raman_active": false, "kinetic_energy": "O 64%, Na 27%"}, {"frequency_cm-1": 261, "symmetry": "Ag", "relative_intensity": null, "raman_active": true, "kinetic_energy": "O 98%"}, {"frequency_cm-1": 267, "symmetry": "Bg", "relative_intensity": null, "raman_active": true, "kinetic_energy": "O 88%"}, {"frequency_cm-1": 268, "symmetry": "Au (∥ b)", "relative_intensity": 15, "raman_active": false, "kinetic_energy": "Na 70%, O 19%"}, {"frequency_cm-1": 271, "symmetry": "Bu (⊥ b)", "relative_intensity": 59, "raman_active": false, "kinetic_energy": "O 64%, Na 18%, Sb 15%"}, {"frequency_cm-1": 277, "symmetry": "Au (∥ b)", "relative_intensity": 40, "raman_active": false, "kinetic_energy": "O 58%, Na 30%"}, {"frequency_cm-1": 279, "symmetry": "Bu (⊥ b)", "relative_intensity": 62, "raman_active": false, "kinetic_energy": "Na 48%, O 44%"}, {"frequency_cm-1": 289, "symmetry": "Au (∥ b)", "relative_intensity": 0, "raman_active": false, "kinetic_energy": "O 60%, Na 36%"}, {"frequency_cm-1": 292, "symmetry": "Bu (⊥ b)", "relative_intensity": 8, "raman_active": false, "kinetic_energy": "Na 58%, O 28%"}, {"frequency_cm-1": 299, "symmetry": "Bu (⊥ b)", "relative_intensity": 39, "raman_active": false, "kinetic_energy": "O 62%, Na 27%"}, {"frequency_cm-1": 307, "symmetry": "Au (∥ b)", "relative_intensity": 19, "raman_active": false, "kinetic_energy": "O 56%, Na 22%, Sb 20%"}, {"frequency_cm-1": 321, "symmetry": "Bu (⊥ b)", "relative_intensity": 15, "raman_active": false, "kinetic_energy": "O 50%, Sb 34%"}, {"frequency_cm-1": 322, "symmetry": "Au (∥ b)", "relative_intensity": 7, "raman_active": false, "kinetic_energy": "O 54%, Sb 22%, Na 20%"}, {"frequency_cm-1": 326, "symmetry": "Ag", "relative_intensity": null, "raman_active": true, "kinetic_energy": "O 99%"}, {"frequency_cm-1": 327, "symmetry": "Bg", "relative_intensity": null, "raman_active": true, "kinetic_energy": "O 98%"}, {"frequency_cm-1": 332, "symmetry": "Bu (⊥ b)", "relative_intensity": 6, "raman_active": false, "kinetic_energy": "O 70%, Sb 17%"}, {"frequency_cm-1": 336, "symmetry": "Au (∥ b)", "relative_intensity": 0, "raman_active": false, "kinetic_energy": "O 68%, Sb 19%"}, {"frequency_cm-1": 339, "symmetry": "Au (∥ b)", "relative_intensity": 2, "raman_active": false, "kinetic_energy": "O 74%, Sb 21%"}, {"frequency_cm-1": 339, "symmetry": "Ag", "relative_intensity": null, "raman_active": true, "kinetic_energy": "O 99%"}, {"frequency_cm-1": 348, "symmetry": "Bg", "relative_intensity": null, "raman_active": true, "kinetic_energy": "O 98%"}, {"frequency_cm-1": 361, "symmetry": "Bg", "relative_intensity": null, "raman_active": true, "kinetic_energy": "O 98%"}, {"frequency_cm-1": 361, "symmetry": "Bu (⊥ b)", "relative_intensity": 14, "raman_active": false, "kinetic_energy": "O 70%, Sb 22%"}, {"frequency_cm-1": 371, "symmetry": "Ag", "relative_intensity": null, "raman_active": true, "kinetic_energy": "O 99%"}, {"frequency_cm-1": 375, "symmetry": "Au (∥ b)", "relative_intensity": 39, "raman_active": false, "kinetic_energy": "O 78%, Sb 16%"}, {"frequency_cm-1": 383, "symmetry": "Bu (⊥ b)", "relative_intensity": 53, "raman_active": false, "kinetic_energy": "O 75%, Sb 21%"}, {"frequency_cm-1": 386, "symmetry": "Bu (⊥ b)", "relative_intensity": 9, "raman_active": false, "kinetic_energy": "O 76%, Sb 18%"}, {"frequency_cm-1": 388, "symmetry": "Au (∥ b)", "relative_intensity": 0, "raman_active": false, "kinetic_energy": "O 71%, Sb 24%"}, {"frequency_cm-1": 390, "symmetry": "Ag", "relative_intensity": null, "raman_active": true, "kinetic_energy": "O 100%"}, {"frequency_cm-1": 403, "symmetry": "Bu (⊥ b)", "relative_intensity": 2, "raman_active": false, "kinetic_energy": "O 77%, Sb 20%"}, {"frequency_cm-1": 406, "symmetry": "Bg", "relative_intensity": null, "raman_active": true, "kinetic_energy": "O 100%"}, {"frequency_cm-1": 416, "symmetry": "Ag", "relative_intensity": null, "raman_active": true, "kinetic_energy": "O 100%"}, {"frequency_cm-1": 432, "symmetry": "Bg", "relative_intensity": null, "raman_active": true, "kinetic_energy": "O 100%"}, {"frequency_cm-1": 440, "symmetry": "Ag", "relative_intensity": null, "raman_active": true, "kinetic_energy": "O 100%"}, {"frequency_cm-1": 448, "symmetry": "Bg", "relative_intensity": null, "raman_active": true, "kinetic_energy": "O 100%"}, {"frequency_cm-1": 452, "symmetry": "Au (∥ b)", "relative_intensity": 0, "raman_active": false, "kinetic_energy": "O 82%, Sb 15%"}, {"frequency_cm-1": 457, "symmetry": "Bu (⊥ b)", "relative_intensity": 6, "raman_active": false, "kinetic_energy": "O 82%, Sb 15%"}, {"frequency_cm-1": 464, "symmetry": "Au (∥ b)", "relative_intensity": 2, "raman_active": false, "kinetic_energy": "O 83%, Sb 15%"}, {"frequency_cm-1": 491, "symmetry": "Ag", "relative_intensity": null, "raman_active": true, "kinetic_energy": "O 100%", "motion": "stretches Sb–O"}, {"frequency_cm-1": 545, "symmetry": "Bg", "relative_intensity": null, "raman_active": true, "kinetic_energy": "O 99%", "motion": "stretches Sb–O"}, {"frequency_cm-1": 548, "symmetry": "Bg", "relative_intensity": null, "raman_active": true, "kinetic_energy": "O 99%", "motion": "stretches Sb–O"}, {"frequency_cm-1": 551, "symmetry": "Bu (⊥ b)", "relative_intensity": 94, "raman_active": false, "kinetic_energy": "O 99%", "motion": "stretches Sb–O"}, {"frequency_cm-1": 553, "symmetry": "Au (∥ b)", "relative_intensity": 5, "raman_active": false, "kinetic_energy": "O 99%", "motion": "stretches Sb–O"}, {"frequency_cm-1": 559, "symmetry": "Bu (⊥ b)", "relative_intensity": 22, "raman_active": false, "kinetic_energy": "O 99%", "motion": "stretches Sb–O"}, {"frequency_cm-1": 560, "symmetry": "Au (∥ b)", "relative_intensity": 73, "raman_active": false, "kinetic_energy": "O 99%", "motion": "stretches Sb–O"}, {"frequency_cm-1": 563, "symmetry": "Au (∥ b)", "relative_intensity": 13, "raman_active": false, "kinetic_energy": "O 99%", "motion": "stretches Sb–O"}, {"frequency_cm-1": 564, "symmetry": "Bu (⊥ b)", "relative_intensity": 55, "raman_active": false, "kinetic_energy": "O 99%", "motion": "stretches Sb–O"}, {"frequency_cm-1": 582, "symmetry": "Ag", "relative_intensity": null, "raman_active": true, "kinetic_energy": "O 100%", "motion": "stretches Sb–O"}, {"frequency_cm-1": 585, "symmetry": "Ag", "relative_intensity": null, "raman_active": true, "kinetic_energy": "O 100%", "motion": "stretches Sb–O"}, {"frequency_cm-1": 661, "symmetry": "Bg", "relative_intensity": null, "raman_active": true, "kinetic_energy": "O 99%", "motion": "stretches Sb–O"}, {"frequency_cm-1": 729, "symmetry": "Bg", "relative_intensity": null, "raman_active": true, "kinetic_energy": "O 100%", "motion": "stretches Sb–O"}, {"frequency_cm-1": 733, "symmetry": "Bg", "relative_intensity": null, "raman_active": true, "kinetic_energy": "O 100%", "motion": "stretches Sb–O"}, {"frequency_cm-1": 734, "symmetry": "Ag", "relative_intensity": null, "raman_active": true, "kinetic_energy": "O 100%", "motion": "stretches Sb–O"}, {"frequency_cm-1": 736, "symmetry": "Ag", "relative_intensity": null, "raman_active": true, "kinetic_energy": "O 100%", "motion": "stretches Sb–O"}, {"frequency_cm-1": 743, "symmetry": "Ag", "relative_intensity": null, "raman_active": true, "kinetic_energy": "O 100%", "motion": "stretches Sb–O"}, {"frequency_cm-1": 747, "symmetry": "Bg", "relative_intensity": null, "raman_active": true, "kinetic_energy": "O 100%", "motion": "stretches Sb–O"}, {"frequency_cm-1": 755, "symmetry": "Bu (⊥ b)", "relative_intensity": 57, "raman_active": false, "kinetic_energy": "O 84%, Sb 15%", "motion": "stretches Sb–O"}, {"frequency_cm-1": 759, "symmetry": "Bu (⊥ b)", "relative_intensity": 46, "raman_active": false, "kinetic_energy": "O 84%, Sb 15%", "motion": "stretches Sb–O"}, {"frequency_cm-1": 760, "symmetry": "Au (∥ b)", "relative_intensity": 0, "raman_active": false, "kinetic_energy": "O 84%, Sb 16%", "motion": "stretches Sb–O"}, {"frequency_cm-1": 761, "symmetry": "Au (∥ b)", "relative_intensity": 20, "raman_active": false, "kinetic_energy": "O 84%, Sb 16%", "motion": "stretches Sb–O"}, {"frequency_cm-1": 765, "symmetry": "Au (∥ b)", "relative_intensity": 38, "raman_active": false, "kinetic_energy": "O 84%, Sb 16%", "motion": "stretches Sb–O"}, {"frequency_cm-1": 767, "symmetry": "Bu (⊥ b)", "relative_intensity": 14, "raman_active": false, "kinetic_energy": "O 84%, Sb 16%", "motion": "stretches Sb–O"}]}, "structure": {"cell": {"a": 8.119, "b": 8.103, "c": 11.453, "beta": 134.83}, "sites": [["Na", "2a", 0, 0, 0], ["Sr", "4e", 0.0268, 0.246, 0.2617], ["Sr", "4e", 0.4618, 0.7454, 0.7262], ["Sb", "2b", 0.5, 0, 0], ["Sb", "2c", 0, 0, 0.5], ["Sb", "2d", 0.5, 0, 0.5], ["O", "4e", 0.015, 0.7282, 0.0391], ["O", "4e", 0.2144, 0.5352, 0.9643], ["O", "4e", 0.2393, 0.5353, 0.4667], ["O", "4e", 0.2844, 0.0373, 0.7498], ["O", "4e", 0.3039, 0.0339, 0.2721], ["O", "4e", 0.4863, 0.2499, 0.0288]], "relaxed_in": "r²SCAN", "starting_structure": "a calculated one from the Materials Project"}, "ground_state": {"method": "r²SCAN", "program": "dft", "energy_above_hull_meV_per_atom": 15, "magnetic_order": "none"}, "notes_on_the_results": {"notes": ["The second strongest line, at 551 cm⁻¹, is 94% as strong as the strongest, so a small error could make them change places.", "The Born charges, as means over directions and each element's atoms, are 1.16 for Na, 2.50 for Sr, 4.72 for Sb and −2.11 for O. A line's dipole needn't follow from the mean Born charges, since their principal values run from 3.31 to 5.46 for Sb and from −3.67 to −1.53 for O."]}, "run_times": {"this_property": ["r²SCAN DFPT Γ-point phonons, permittivity and Born charges with their ground state (40 atoms, 3×3×3 k-mesh, further k-points of its own for the field's response): 5.3 min on 16 vCPUs (Intel Xeon)."]}}